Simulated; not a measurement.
{"formula": "Cs2NaYF6", "space_group": "Fm-3m", "property": "infrared spectrum", "method": {"name": "r²SCAN, from the harmonic vibrations at Γ and the Born charges", "program": "dft", "known_error": "In our tests of r²SCAN on 200 measured infrared and Raman lines of 41 crystals, half of the frequencies were within 1.6% and nine in ten within 7%, soft ones worst, but no intensity was compared with a measurement."}, "notes": ["By symmetry, the optical modes are A1g + Eg + 2T2g, seen in Raman spectra alone; 4T1u, seen in infrared spectra alone; and T1g + T2u, seen in neither.", "Only a few kinds of bond are examined in naming a mode's motion, so it may also stretch others.", "The lines are at their harmonic, transverse frequencies. Stability away from Γ wasn't calculated. Intensities are areas, averaged over directions and for a mole of the formula as it's written. A relative one has the largest as 100, and is null where symmetry forbids the line. Only the main shares of the kinetic energy are given.", "The remaining notes are on the crystal's structure and ground state.", "The gap of a halide in r²SCAN is typically 25 to 35% too narrow, by our tests."], "caution": "Some of these results are doubtful; see the notes after them.", "values": {"infrared_active_lines": 4, "strongest_line_cm-1": 391, "its_intensity_km_per_mol": 949, "total_intensity_km_per_mol": 2021, "highest_polar_longitudinal_frequency_cm-1": 453, "lines": [{"frequency_cm-1": 71, "symmetry": "T2g", "relative_intensity": null, "raman_active": true, "kinetic_energy": "Cs 100%"}, {"frequency_cm-1": 84, "symmetry": "T1g", "relative_intensity": null, "raman_active": false, "kinetic_energy": "F 100%", "motion": "turns YF₆ groups"}, {"frequency_cm-1": 91, "symmetry": "T1u", "relative_intensity": 22, "raman_active": false, "kinetic_energy": "Cs 46%, F 30%, Y 20%"}, {"frequency_cm-1": 129, "symmetry": "T2u", "relative_intensity": null, "raman_active": false, "kinetic_energy": "F 100%", "motion": "bends YF₆ groups"}, {"frequency_cm-1": 174, "symmetry": "T1u", "relative_intensity": 85, "raman_active": false, "kinetic_energy": "F 66%, Y 23%", "motion": "bends YF₆ groups"}, {"frequency_cm-1": 196, "symmetry": "T2g", "relative_intensity": null, "raman_active": true, "kinetic_energy": "F 100%", "motion": "bends YF₆ groups"}, {"frequency_cm-1": 202, "symmetry": "T1u", "relative_intensity": 6, "raman_active": false, "kinetic_energy": "Na 81%"}, {"frequency_cm-1": 365, "symmetry": "Eg", "relative_intensity": null, "raman_active": true, "kinetic_energy": "F 100%", "motion": "stretches Y–F antisymmetrically"}, {"frequency_cm-1": 391, "symmetry": "T1u", "relative_intensity": 100, "raman_active": false, "kinetic_energy": "F 75%, Y 25%", "motion": "stretches Y–F antisymmetrically"}, {"frequency_cm-1": 468, "symmetry": "A1g", "relative_intensity": null, "raman_active": true, "kinetic_energy": "F 100%", "motion": "stretches Y–F symmetrically"}]}, "structure": {"cell": {"a": 9.025}, "sites": [["Cs", "8c", 0.25, 0.25, 0.25], ["Na", "4a", 0, 0, 0], ["Y", "4b", 0.5, 0.5, 0.5], ["F", "24e", 0.2589, 0, 0]], "relaxed_in": "r²SCAN", "starting_structure": "a calculated one from the Materials Project"}, "ground_state": {"method": "r²SCAN", "program": "dft", "energy_above_hull_meV_per_atom": 0, "magnetic_order": "none"}, "notes_on_the_results": {"notes": ["The second strongest line, at 174 cm⁻¹, is 85% as strong as the strongest, so a small error could make them change places.", "The Born charges, as means over directions and each element's atoms, are 1.32 for Cs, 1.17 for Na, 3.43 for Y and −1.20 for F. A flat surface's strongest phonon polariton, at which the permittivity is −1, lies at 432 cm⁻¹."]}, "run_times": {"this_property": ["r²SCAN DFPT Γ-point phonons, permittivity and Born charges with their ground state (10 atoms, 4×4×4 k-mesh, further k-points of its own for the field's response): 34 s on 4 vCPUs (Intel Xeon)."]}}